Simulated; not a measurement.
{"step": "SiH3OC(CH3)(CHC(CH3)(O))* → SiH2OC(CH3)(CHC(CH3)(O))* + H*", "face": "Ni(111)", "about": "Part of a network of reactions for the thermal atomic layer deposition of Ni on itself. The slab was cut from the crystal at rev-vdW-DF2's lattice (a = 3.497 Å), and is 6.1 Å thick, with its lowest 50% of atoms held. It's a magnet in rev-vdW-DF2, with up to 0.7 μB on an atom, and the learned potentials that proposed its structures take no spin. In rev-vdW-DF2's tests of this slab with Cl, CO and an adatom, a finer k-mesh than the energies' moved an energy of adsorption by up to 0.01 eV (0.8%), a wider cell (where the site was the same) by 0.007 eV (0.4%), and more held layers by 0.01 eV (0.6%), where the percentages are of those energies' mean size. r²SCAN+rVV10 makes the clean slab a stronger magnet than rev-vdW-DF2 does (0.81 μB an atom against 0.65), and can stand apart on it: counted from CH₄ and H₂, it puts a C atom 0.48 eV higher, against at most 0.13 on the pure metals without spin.", "method": "Plane-wave PAW DFT in our DFT code. rev-vdW-DF2 made the structures and vibrations, from starts that learned potentials proposed, and r²SCAN+rVV10, optB88-vdW and RPBE are single points on those structures. optB88-vdW is close kin to rev-vdW-DF2, so their agreement shows little, and RPBE has no dispersion, so it binds large fragments too weakly. A star marks what is adsorbed. Each fragment is alone in its cell on a clean face, where a film that grows is crowded and rough. Energies are electronic, with no zero-point energy unless they say so. The slab is Ni64, with its lowest 32 atoms held, in a cell of 0.85 nm² by 27.5 Å, with a dipole correction. Its k-mesh is 2×2 shifted for structures and 3×3 shifted for energies, which are extrapolated from a Gaussian smearing of 0.2 eV. Each energy had a search for lower electronic states. rev-vdW-DF2's also tested for a magnet, and the other methods have spin only where it found one. Wavenumbers are with the slab held still, so by the reduced mass the stretch of a bond to one of its atoms is too low, by up to about half where that atom is much the lighter. Reactants and products are each at their lowest found, and apart, from runs that aren't among those timed here. For a metal complex that any cycle doses, a whole silane, H2, O2, O3 and N2O, that is only among the forms in which it lands from the gas. Free molecules and solids were relaxed in rev-vdW-DF2 too, in cells and meshes of their own, and each method has one cutoff for them and the slab. Atoms count as bonded within 1.22 times the sum of their covalent radii plus 0.1 Å, and hollows of different stacking aren't told apart.", "search": "The learned potential PET-MAD began 18 scans and 40 guesses with the bonds half made, and refined the lowest, which it also tried at 24 other places. Another learned potential climbed from 32 copies of the lowest tops. DFT tried 3 of the lowest paths, and a lower one may exist. Moves between sites and conformers are taken to be faster than the step. One calculator jumped between all these structures, which is the likely cause of any warning on its trajectory's energy.", "known_errors": ["Against 15 barriers of small molecules on Ru, Rh, Ir and NiAl, derived from measurements (three are those of functionals that match molecular beams, one of them RPBE), the mean absolute error was 0.41 eV (46% of the mean size) in rev-vdW-DF2, 0.50 (55%) in r²SCAN+rVV10, 0.35 (39%) in optB88-vdW and 0.16 (18%) in RPBE. On average rev-vdW-DF2 put the 7 from the gas 0.56 eV (77%) too low, the 5 splittings on the surface 0.29 eV (31%) too low and the 3 recombinations 0.28 eV (22%) too high. In rev-vdW-DF2, 29 differences between them of over 0.2 eV (0.87 on average) were 58% off, and 86% had the right sign. So rev-vdW-DF2 missed our pass mark (0.2 eV and 25%, with differences under 50% off and 85% right in sign). RPBE met it. Trends between faces are barely tested. No measured case had a halogen, a precursor or a large ligand, or was on Mo or a silicide.", "A random 162 steps were searched again on PET-MAD alone, about three times as hard and from another seed. In rev-vdW-DF2 its top was over 0.1 eV lower (about 14% of a typical barrier) in 24, and that much higher in 11. Only 10 of the lower ones were converged saddles that lead to the products, and those were at most 0.5 eV lower.", "As a test of the program alone, VASP made r²SCAN+rVV10 single points on the same structures for 1099 steps of smaller fragments without spin. Its barriers differed from our DFT code's by a mean 0.004 eV (0.6% of their mean size), and by at most 0.03."], "outcome": "In DFT a rough band between a minimum of the reactants and one of the products showed no saddle above both, so the top is the highest minimum on it.", "top_above_the_reactants_eV": {"rev-vdW-DF2": 0.01, "r²SCAN+rVV10": 0.01, "optB88-vdW": 0.0, "RPBE": 0.04, "range": "0.04 eV, of values near zero (0.01 eV without RPBE)"}, "top_above_the_free_molecule_eV": {"rev-vdW-DF2": -0.8, "r²SCAN+rVV10": -0.98, "optB88-vdW": -0.94, "RPBE": 0.14, "range": "1.12 eV, 157% of their mean size (0.18 eV without RPBE)", "signs": "differ, but only by RPBE's"}, "reaction_energy_eV": {"rev-vdW-DF2": -2.36, "r²SCAN+rVV10": -2.71, "optB88-vdW": -2.02, "RPBE": -0.87, "range": "1.84 eV, 92% of their mean size (0.69 eV without RPBE)", "signs": "agree"}, "rates": {"about": "By transition-state theory, at kT/h over the highest in free energy of the top and the two sides, with no tunnelling, diffusion or count of equivalent paths. Where two fragments meet, a constant is per site, and is to be multiplied by both coverages. The adsorbate's atoms vibrate harmonically on a rigid slab, with imaginary modes and those under 50 cm⁻¹ raised to that, which understates the entropy of what is loosely bound.", "°C": [200, 300, 400], "forward": {"rev-vdW-DF2_zero_point_change_to_the_top_eV": -0.01, "rev-vdW-DF2_prefactor_over_the_top_at_300_°C_per_s": "1.7e+13", "log10_rate_constant_per_s": {"rev-vdW-DF2": [13.0, 13.1, 13.1], "r²SCAN+rVV10": [13.0, 13.1, 13.1], "optB88-vdW": [13.0, 13.1, 13.1], "RPBE": [12.8, 13.0, 13.1], "range": [0.2, 0.1, 0.0], "range_without_RPBE": [0.0, 0.0, 0.0]}}, "backward": {"rev-vdW-DF2_zero_point_change_to_the_top_eV": 0.14, "rev-vdW-DF2_prefactor_over_the_top_at_300_°C_per_s": "1.2e+16", "log10_rate_constant_per_s": {"rev-vdW-DF2": [-10.9, -6.1, -2.7], "r²SCAN+rVV10": [-14.5, -9.1, -5.3], "optB88-vdW": [-7.3, -3.1, -0.2], "RPBE": [4.9, 6.9, 8.4], "range": [19.4, 16.0, 13.7], "range_without_RPBE": [7.2, 6.0, 5.1]}}, "from_the_gas": {"about": "Of an ideal gas that is trapped at every collision, and then either leaves or takes this step, on 15 sites a nm².", "collisions_per_site_and_s_at_10_Pa": [7100.0, 6400.0, 5900.0], "log10_chance_per_collision": {"rev-vdW-DF2": [0.0, 0.0, 0.0], "r²SCAN+rVV10": [0.0, 0.0, 0.0], "optB88-vdW": [0.0, 0.0, 0.0], "RPBE": [-6.1, -5.6, -5.3], "range": [6.1, 5.6, 5.3], "range_without_RPBE": [0.0, 0.0, 0.0]}}}, "in_rev-vdW-DF2": {"apart": {"SiH3OC(CH3)(CHC(CH3)(O))*": "O to 1 Ni", "SiH2OC(CH3)(CHC(CH3)(O))*": "C to 1 Ni (×2); O to 2 Ni; C to 2 Ni; Si to 3 Ni; H to 1 Ni", "H*": "H to 3 Ni"}, "along_the_path": {"before": {"eV_against_the_top_on_the_structures_mesh": 0.0, "parting_Si15–H18_Å": 1.49, "bonded": "O to 1 Ni"}, "top": {"eV_against_the_top_on_the_structures_mesh": 0.0, "parting_Si15–H18_Å": 1.49, "bonded": "O to 1 Ni"}, "after": {"eV_against_the_top_on_the_structures_mesh": -2.56, "parting_Si15–H18_Å": 2.95, "bonded": "C to 1 Ni (×3); O to 2 Ni; Si to 3 Ni; H to 3 Ni (×2)"}}, "at_the_top": {"bonds_to_the_slab_Å": {"O6–Ni(s)": [1.95]}, "own_bonds_Å": {"C1–C5": 1.5, "C5–O6": 1.26, "C5–C7": 1.44, "C7–C9": 1.37, "C9–C10": 1.49, "C9–O14": 1.35, "O14–Si15": 1.68, "Si15–H16": 1.49, "Si15–H17": 1.48, "Si15–H18": 1.49}, "bader_charge_e": -0.04, "bader_charges_e": {"C1": -0.02, "C5": 0.83, "O6": -1.12, "C7": -0.04, "C9": 0.56, "C10": 0.02, "O14": -1.35, "Si15": 2.79}, "work_function_eV": {"clean": 5.33, "with_it": 3.54}, "d_band_centre_of_the_bonded_atoms_when_clean_eV": -1.46, "moment_of_the_cell_μB": {"clean": 41.45, "with_it": 41.24}, "largest_move_of_a_slab_atom_Å": 0.17, "wavenumbers_cm-1": "19 31 40 49 72 85 102 117 131 141 150 168 211 278 357 411 470 522 572 595 690 706 740 788 878 915 929 940 973 988 988 996 1014 1177 1275 1325 1331 1364 1392 1397 1411 1416 1482 1574 2167 2189 2215 2850 2854 2951 2990 3029 3049 3074", "structure_Å": "C1 0.00 0.00 3.15; H2 0.87 0.06 2.47; H3 0.32 0.31 4.16; H4 -0.75 0.70 2.76; C5 -0.54 -1.39 3.11; O6 -1.12 -1.82 2.07; C7 -0.35 -2.25 4.25; H8 0.27 -1.85 5.05; C9 -0.86 -3.52 4.38; C10 -1.81 -4.20 3.46; H11 -1.27 -4.59 2.57; H12 -2.28 -5.04 3.96; H13 -2.56 -3.50 3.06; O14 -0.51 -4.29 5.43; Si15 0.79 -4.06 6.48; H16 0.55 -2.87 7.35; H17 0.81 -5.30 7.30; H18 2.03 -3.88 5.69; Ni(s) -1.15 -1.41 0.17"}}, "notes": ["SiH3OC(CH3)(CHC(CH3)(O))* is taken as it lands from the gas, with no full bond from its Si to the slab. A form with one may be much lower, and may be the one in which it lands on another face.", "Past the top further bonds part, to give SiHOC(CH3)(CHC(CH3)(O))* + 2 H*, so the path doesn't end at the equation's products, and any backward rate follows only from detailed balance.", "In RPBE the reactant lies above the free molecule at this structure, so that method's rates here mean little."], "doubts": ["Some of these results are doubtful; see the notes after them."], "notes_on_the_results": {"doubts": ["On PET-MAD the molecule broke as it landed in 96 of 112 tries, so it probably also has a faster way to split than this one."]}, "run_times": ["a search for a fragment's poses with the learned potential PET-MAD (82 atoms): 1,462 s on 16 vCPUs (AMD EPYC).", "a search for a step's saddles with the learned potential PET-MAD (82 atoms): 1,789 s on 16 vCPUs (Intel Xeon).", "rev-vdW-DF2 search for a saddle and its ends in our DFT code, with the learned potential PET-MAD choosing the steps (82 atoms): 4,522 s on 16 vCPUs (Intel Xeon).", "rev-vdW-DF2 relaxation of a slab in our DFT code (64 atoms): 78 s on 16 vCPUs (AMD EPYC).", "rev-vdW-DF2 single point on a slab in our DFT code, with a search for lower electronic states, 3 runs (64 to 82 atoms): 213 to 652 s each on 16 vCPUs (Intel Xeon).", "r²SCAN+rVV10 single point on a slab in our DFT code, with a search for lower electronic states, 2 runs (64 to 82 atoms): 792 to 1,171 s each on 16 vCPUs (Intel Xeon).", "optB88-vdW single point on a slab in our DFT code, with a search for lower electronic states, 2 runs (64 to 82 atoms): 243 to 284 s each on 16 vCPUs (AMD EPYC).", "RPBE single point on a slab in our DFT code, with a search for lower electronic states, 2 runs (64 to 82 atoms): 162 to 268 s each on 16 vCPUs (AMD EPYC, Intel Xeon).", "searches for saddles and their ends with a learned potential, and not DFT (82 atoms): 14 s on one shared H100.", "rev-vdW-DF2 force constants of an adsorbate by finite differences in our DFT code, 3 runs (82 atoms): 1,255 to 2,019 s each on 16 vCPUs (AMD EPYC, Intel Xeon)."]}